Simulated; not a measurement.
{"material": "V", "structure_type": "bcc", "space_group": "Im-3m (229)", "method": "Plane-wave PAW DFT, on a perfect, fully ordered crystal. r²SCAN, PBEsol and RPBE each relaxed it at 0 K within its space group, and searched its primitive cell for a lower electronic or magnetic state. Each keeps its own lattice. The main method is r²SCAN, whose lattice and moments any further method takes, with no such search. Spin–orbit coupling is left out unless it's named. The linearised Boltzmann equation was solved with harmonic phonons and their couplings from density-functional perturbation theory. It leaves out thermal expansion, anharmonicity, defects, and scattering by other electrons or by spins. A mean resistivity is that of the mean conductivity. A mean free path is the Fermi surface's ρλ over the resistivity, unless it's weighted by the current.", "lab_check": "This method passed its lab check on elemental metals. At room temperature the main method differed from the measured phonon-limited resistivities of 7 nonmagnetic cubic metals by 8% on average (6 too low), and gave no value for one hexagonal one. In the one magnet, whose scattering by spins it leaves out, it was 55% too low. It differed from less certain values for Ru by 13% on average (all too low).", "conventional_cell_by_method": {"r²SCAN": {"a_A": 2.9824}, "PBEsol": {"a_A": 2.9587}, "RPBE": {"a_A": 3.0211}}, "primitive_cell_in_r²SCAN": {"vectors_A": [[-1.4912, 1.4912, 1.4912], [1.4912, -1.4912, 1.4912], [1.4912, 1.4912, -1.4912]], "fractional_sites": [["V", 0.0, 0.0, 0.0]]}, "doubts": ["Some of these results are doubtful; see the notes after them."], "by_method": {"r²SCAN": {"resistivity_uohm_cm": {"295 K": 29.5, "373 K": 37.6, "673 K": 65.8}, "at_295_K": {"mean_free_path_nm": 1.2, "current_weighted_mean_free_path_nm": 1.39}, "on_the_0_K_Fermi_surface": {"electron_phonon_coupling": 1.88, "transport_coupling": 1.78, "log_mean_phonon_meV": 14.5, "squared_plasma_energy_eV2": 67.4}}, "PBEsol": {"resistivity_uohm_cm": {"295 K": 23.0, "373 K": 29.5, "673 K": 52.5}, "at_295_K": {"mean_free_path_nm": 1.46, "current_weighted_mean_free_path_nm": 1.68}, "on_the_0_K_Fermi_surface": {"electron_phonon_coupling": 1.53, "transport_coupling": 1.47, "log_mean_phonon_meV": 16.8, "squared_plasma_energy_eV2": 71.1}}, "RPBE": {"resistivity_uohm_cm": {"295 K": 25.7, "373 K": 32.9, "673 K": 58.5}, "at_295_K": {"mean_free_path_nm": 1.4, "current_weighted_mean_free_path_nm": 1.6}, "on_the_0_K_Fermi_surface": {"electron_phonon_coupling": 1.47, "transport_coupling": 1.41, "log_mean_phonon_meV": 16.9, "squared_plasma_energy_eV2": 61.7}}}, "mean_resistivity_at_295_K": {"range_across_methods_as_percent_of_their_mean": 25.0, "over_copper's_in_the_same_functional": {"r²SCAN": 17.8, "PBEsol": 14.2, "RPBE": 13.8}}, "convergence_in_r²SCAN_at_295_K": {"meshes": {"electrons": [30, 30, 30], "phonons": [6, 6, 6], "scattering": [28, 28, 28]}, "compared_with": {"electrons": [45, 45, 45], "phonons": [9, 9, 9], "scattering": [40, 40, 40]}, "largest_change_of_the_resistivity_along_an_axis_percent": -0.2}, "notes_on_the_results": {"doubts": ["In r²SCAN and PBEsol the program warned that its phonons hadn't converged with their meshes.", "By 295 K its mean free path is as short as 1.2 nm, or a few atomic spacings, where the Boltzmann equation is unreliable."]}, "run_times": ["r²SCAN relaxation of the crystal, with a search for lower electronic states, in the DFT code (1 atoms): 33 s on 16 vCPUs (AMD EPYC).", "PBEsol relaxation of the crystal, with a search for lower electronic states, in the DFT code (1 atoms): 19 s on 32 vCPUs (AMD EPYC).", "RPBE relaxation of the crystal, with a search for lower electronic states, in the DFT code (1 atoms): 25 s on 32 vCPUs (AMD EPYC).", "r²SCAN phonons and phonon-limited resistivity, in the DFT code, 3 runs (1 atoms): 149 to 947 s each on 32 vCPUs (AMD EPYC, Intel Xeon).", "PBEsol phonons and phonon-limited resistivity, in the DFT code, 2 runs (1 atoms): 194 to 199 s each on 32 vCPUs (AMD EPYC).", "RPBE phonons and phonon-limited resistivity, in the DFT code, 2 runs (1 atoms): 102 to 110 s each on 32 vCPUs (AMD EPYC)."]}